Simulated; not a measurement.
{"formula": "ZrSiO4", "space_group": "I4_1/amd", "property": "the elastic constants, and the bulk, shear and Young's moduli", "method": {"name": "small strains, starting from the crystal as relaxed in vdW-DF3-opt2", "program": "VASP 6.6.1", "run_in": "vdW-DF3-opt2", "as_run": ["VASP strained the relaxed crystal, in vdW-DF3-opt2."], "in_general": "The cell is strained slightly along each independent direction, its atoms are relaxed, and the elastic constants are read from the stresses, in the ground state's own method and magnetic order. The moduli are Hill's means for a dense polycrystal at 0 K. They say how a perfect crystal gives at first, and nothing of when it yields or breaks. Our DFT code, VASP or ABINIT gives the forces and stresses, and our own scripts fit the constants to them. Outside our DFT code they also relax the atoms, and they correct VASP's stress for its cutoff."}, "notes": ["VASP strained the relaxed crystal, in vdW-DF3-opt2."], "values": {"bulk_modulus_in_GPa": 218, "shear_modulus_in_GPa": 102, "Young's_modulus_in_GPa": 264}, "structure": {"origin_choice": 2, "cell": {"a": 6.63, "c": 6.013}, "sites": [["Zr", "4a", 0, 0.75, 0.125], ["Si", "4b", 0, 0.25, 0.375], ["O", "16h", 0, 0.0655, 0.1947]], "relaxed_in": "vdW-DF3-opt2", "starting_structure": "a measured one from the Crystallography Open Database"}, "notes_on_the_results": {"notes": ["Elastic constants in GPa (atoms relaxed under strains of about 1%, x along a and y in the plane of a and b): C₁₁ = 405, C₁₂ = 65.3, C₁₃ = 146, C₃₃ = 456, C₄₄ = 105, C₆₆ = 45.9.", "A polycrystal, by Hill's mean: bulk modulus 218 GPa, shear modulus 102 GPa, Young's modulus 264 GPa, Poisson's ratio 0.30."]}, "run_times": {"this_calculation": ["The learned potential PET-OMat, finite-difference Hessian to precondition DFT's relaxation, 4 runs (12 atoms): 8 to 9 s each on 4 vCPUs (AMD EPYC), summing to 33 s.", "VASP, vdW-DF3-opt2 relaxation in a fixed cell for the elastic constants, 4 runs (12 atoms, 144 k-points): from 94 s (2 steps) to 2.6 min (3 steps) on 16 vCPUs (Intel Xeon), summing to 8.9 min.", "Together these used 2.4 vCPU-hours."]}}